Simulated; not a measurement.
{"series": "the step X–Y + H₂ → X–H + H–Y (X and Y are the bond's own atoms), at the bonds of one interface in a stack of amorphous Al₂O₃ on amorphous SiO₂, at interface 1, amorphous Al₂O₃ under amorphous SiO₂", "what_changes": "the bond", "about": "These values are gathered from the members' own records, and the series may have further members that aren't given here. A pair of members is compared in the methods that have both. The methods disagree on it if two put it in opposite orders, each by more than any stated margin, and it's otherwise too close to tell if one is within that margin. Signs are counted likewise. A percentage is null where the mean size is within the margin. Agreement between methods doesn't show that they're right.", "quantities": [{"quantity": "the barrier from the start, in eV", "methods_and_checks": ["Plane-wave PAW DFT, with waves that fade out about a cutoff of 510 eV and end at 561, the one k-point (¼, ¼, ¼) and 0.01 eV of Gaussian smearing. A learned potential proposed each route, and r²SCAN and HSE06 each relaxed its ends and its elastic band, unless a member's note says otherwise. The other hybrids are single points on HSE06's path, and the other functionals on r²SCAN's. Each member has its own lowest route, so the partner atoms can differ, as well as what the series changes. A route has a start and an end. Each is this route's own local minimum, with the reactants or the products side by side, and their lowest form can lie well under it. Against 10 measured activation energies of H₂'s reaction with dangling bonds and of the H's loss, with zero-point terms, HSE06 was 0.35 eV off on average (16% of their size). That missed our marks, but beat predicting no change between like cases. The others' mean misses were: HISS 0.36 eV (17%), r²SCAN 0.39 eV (18%). At the Si and Ge of a channel, its barriers counted from H₂ in the gas were on average 0.33 eV too low (21%), and its energies to free an H atom 0.48 eV too high (18%). Some of the measured barriers count from H₂ dissolved in the oxide, which could move that first error by 0.1 eV (6%) either way. Those are all in Si, SiGe, SiC or SiO₂, and no other material's, passivant's or step's energy was checked."], "members": [{"member": "one of the stack's own Al–O bonds, at Al6–O86, 0.6 Å into the amorphous Al₂O₃ from interface 1, amorphous Al₂O₃ under amorphous SiO₂", "HSE06": 1.91, "HISS": 1.99, "r²SCAN": 2.02, "r²SCAN+rVV10": 2.07, "RPBE": 1.95}, {"member": "one of the stack's own Si–O bonds, at Si149–O64, 0.4 Å into the amorphous Al₂O₃ from interface 1, amorphous Al₂O₃ under amorphous SiO₂", "note": "In HSE06 the path passes a well of at least 0.40 eV, so it is more than one step, and only one of its tops was climbed. In r²SCAN the path passes a well of at least 0.70 eV, so it is more than one step, and only one of its tops was climbed.", "HSE06": 2.96, "HISS": 3.15, "r²SCAN": 3.02, "r²SCAN+rVV10": 3.03, "RPBE": 2.71}], "agreement": {"margin": 0.05, "all methods": {"on_each_member's_sign": {"agree": 2, "disagree": 0}, "on_each_pair's_order": {"agree": 1, "disagree": 0}}, "HISS against HSE06": {"on_each_member's_sign": {"agree": 2, "disagree": 0}, "on_each_pair's_order": {"agree": 1, "disagree": 0}, "mean_difference": 0.135, "mean_absolute_difference_as_percent_of_the_mean_size": 5.5, "mean_absolute_difference_in_changes_between_members_as_percent_of_their_mean_size": 10.5}, "r²SCAN against HSE06": {"on_each_member's_sign": {"agree": 2, "disagree": 0}, "on_each_pair's_order": {"agree": 1, "disagree": 0}, "mean_difference": 0.085, "mean_absolute_difference_as_percent_of_the_mean_size": 3.5, "mean_absolute_difference_in_changes_between_members_as_percent_of_their_mean_size": 4.8}, "r²SCAN+rVV10 against HSE06": {"on_each_member's_sign": {"agree": 2, "disagree": 0}, "on_each_pair's_order": {"agree": 1, "disagree": 0}, "mean_difference": 0.115, "mean_absolute_difference_as_percent_of_the_mean_size": 4.7, "mean_absolute_difference_in_changes_between_members_as_percent_of_their_mean_size": 8.6}, "RPBE against HSE06": {"on_each_member's_sign": {"agree": 2, "disagree": 0}, "on_each_pair's_order": {"agree": 1, "disagree": 0}, "mean_difference": -0.105, "mean_absolute_difference_as_percent_of_the_mean_size": 6.0, "mean_absolute_difference_in_changes_between_members_as_percent_of_their_mean_size": 27.6}}}, {"quantity": "the reverse barrier, in eV", "methods_and_checks": ["Plane-wave PAW DFT, with waves that fade out about a cutoff of 510 eV and end at 561, the one k-point (¼, ¼, ¼) and 0.01 eV of Gaussian smearing. A learned potential proposed each route, and r²SCAN and HSE06 each relaxed its ends and its elastic band, unless a member's note says otherwise. The other hybrids are single points on HSE06's path, and the other functionals on r²SCAN's. Each member has its own lowest route, so the partner atoms can differ, as well as what the series changes. A route has a start and an end. Each is this route's own local minimum, with the reactants or the products side by side, and their lowest form can lie well under it. Against 10 measured activation energies of H₂'s reaction with dangling bonds and of the H's loss, with zero-point terms, HSE06 was 0.35 eV off on average (16% of their size). That missed our marks, but beat predicting no change between like cases. The others' mean misses were: HISS 0.36 eV (17%), r²SCAN 0.39 eV (18%). At the Si and Ge of a channel, its barriers counted from H₂ in the gas were on average 0.33 eV too low (21%), and its energies to free an H atom 0.48 eV too high (18%). Some of the measured barriers count from H₂ dissolved in the oxide, which could move that first error by 0.1 eV (6%) either way. Those are all in Si, SiGe, SiC or SiO₂, and no other material's, passivant's or step's energy was checked."], "members": [{"member": "one of the stack's own Al–O bonds, at Al6–O86, 0.6 Å into the amorphous Al₂O₃ from interface 1, amorphous Al₂O₃ under amorphous SiO₂", "HSE06": 0.74, "HISS": 0.76, "r²SCAN": 0.67, "r²SCAN+rVV10": 0.66, "RPBE": 0.82}, {"member": "one of the stack's own Si–O bonds, at Si149–O64, 0.4 Å into the amorphous Al₂O₃ from interface 1, amorphous Al₂O₃ under amorphous SiO₂", "note": "In HSE06 the path passes a well of at least 0.40 eV, so it is more than one step, and only one of its tops was climbed. In r²SCAN the path passes a well of at least 0.70 eV, so it is more than one step, and only one of its tops was climbed.", "HSE06": 2.24, "HISS": 2.37, "r²SCAN": 2.19, "r²SCAN+rVV10": 2.18, "RPBE": 2.09}], "agreement": {"margin": 0.05, "all methods": {"on_each_member's_sign": {"agree": 2, "disagree": 0}, "on_each_pair's_order": {"agree": 1, "disagree": 0}}, "HISS against HSE06": {"on_each_member's_sign": {"agree": 2, "disagree": 0}, "on_each_pair's_order": {"agree": 1, "disagree": 0}, "mean_difference": 0.075, "mean_absolute_difference_as_percent_of_the_mean_size": 5.0, "mean_absolute_difference_in_changes_between_members_as_percent_of_their_mean_size": 7.3}, "r²SCAN against HSE06": {"on_each_member's_sign": {"agree": 2, "disagree": 0}, "on_each_pair's_order": {"agree": 1, "disagree": 0}, "mean_difference": -0.06, "mean_absolute_difference_as_percent_of_the_mean_size": 4.0, "mean_absolute_difference_in_changes_between_members_as_percent_of_their_mean_size": 1.3}, "r²SCAN+rVV10 against HSE06": {"on_each_member's_sign": {"agree": 2, "disagree": 0}, "on_each_pair's_order": {"agree": 1, "disagree": 0}, "mean_difference": -0.07, "mean_absolute_difference_as_percent_of_the_mean_size": 4.7, "mean_absolute_difference_in_changes_between_members_as_percent_of_their_mean_size": 1.3}, "RPBE against HSE06": {"on_each_member's_sign": {"agree": 2, "disagree": 0}, "on_each_pair's_order": {"agree": 1, "disagree": 0}, "mean_difference": -0.035, "mean_absolute_difference_as_percent_of_the_mean_size": 7.7, "mean_absolute_difference_in_changes_between_members_as_percent_of_their_mean_size": 15.3}}}, {"quantity": "the reaction energy, in eV", "methods_and_checks": ["Plane-wave PAW DFT, with waves that fade out about a cutoff of 510 eV and end at 561, the one k-point (¼, ¼, ¼) and 0.01 eV of Gaussian smearing. A learned potential proposed each route, and r²SCAN and HSE06 each relaxed its ends and its elastic band, unless a member's note says otherwise. The other hybrids are single points on HSE06's path, and the other functionals on r²SCAN's. Each member has its own lowest route, so the partner atoms can differ, as well as what the series changes. A route has a start and an end. Each is this route's own local minimum, with the reactants or the products side by side, and their lowest form can lie well under it. Against 10 measured activation energies of H₂'s reaction with dangling bonds and of the H's loss, with zero-point terms, HSE06 was 0.35 eV off on average (16% of their size). That missed our marks, but beat predicting no change between like cases. The others' mean misses were: HISS 0.36 eV (17%), r²SCAN 0.39 eV (18%). At the Si and Ge of a channel, its barriers counted from H₂ in the gas were on average 0.33 eV too low (21%), and its energies to free an H atom 0.48 eV too high (18%). Some of the measured barriers count from H₂ dissolved in the oxide, which could move that first error by 0.1 eV (6%) either way. Those are all in Si, SiGe, SiC or SiO₂, and no other material's, passivant's or step's energy was checked."], "members": [{"member": "one of the stack's own Al–O bonds, at Al6–O86, 0.6 Å into the amorphous Al₂O₃ from interface 1, amorphous Al₂O₃ under amorphous SiO₂", "HSE06": 1.16, "HISS": 1.23, "r²SCAN": 1.35, "r²SCAN+rVV10": 1.41, "RPBE": 1.13}, {"member": "one of the stack's own Si–O bonds, at Si149–O64, 0.4 Å into the amorphous Al₂O₃ from interface 1, amorphous Al₂O₃ under amorphous SiO₂", "note": "In HSE06 the path passes a well of at least 0.40 eV, so it is more than one step, and only one of its tops was climbed. In r²SCAN the path passes a well of at least 0.70 eV, so it is more than one step, and only one of its tops was climbed.", "HSE06": 0.72, "HISS": 0.79, "r²SCAN": 0.83, "r²SCAN+rVV10": 0.85, "RPBE": 0.62}], "agreement": {"margin": 0.05, "all methods": {"on_each_member's_sign": {"agree": 2, "disagree": 0}, "on_each_pair's_order": {"agree": 1, "disagree": 0}}, "HISS against HSE06": {"on_each_member's_sign": {"agree": 2, "disagree": 0}, "on_each_pair's_order": {"agree": 1, "disagree": 0}, "mean_difference": 0.07, "mean_absolute_difference_as_percent_of_the_mean_size": 7.4, "mean_absolute_difference_in_changes_between_members_as_percent_of_their_mean_size": 0.0}, "r²SCAN against HSE06": {"on_each_member's_sign": {"agree": 2, "disagree": 0}, "on_each_pair's_order": {"agree": 1, "disagree": 0}, "mean_difference": 0.15, "mean_absolute_difference_as_percent_of_the_mean_size": 16.0, "mean_absolute_difference_in_changes_between_members_as_percent_of_their_mean_size": 18.2}, "r²SCAN+rVV10 against HSE06": {"on_each_member's_sign": {"agree": 2, "disagree": 0}, "on_each_pair's_order": {"agree": 1, "disagree": 0}, "mean_difference": 0.19, "mean_absolute_difference_as_percent_of_the_mean_size": 20.2, "mean_absolute_difference_in_changes_between_members_as_percent_of_their_mean_size": 27.3}, "RPBE against HSE06": {"on_each_member's_sign": {"agree": 2, "disagree": 0}, "on_each_pair's_order": {"agree": 1, "disagree": 0}, "mean_difference": -0.065, "mean_absolute_difference_as_percent_of_the_mean_size": 6.9, "mean_absolute_difference_in_changes_between_members_as_percent_of_their_mean_size": 15.9}}}, {"quantity": "the top's height over the separated reactants, with the site neutral, any molecule in the gas and any carrier at the band edge of amorphous Al₂O₃, in eV", "methods_and_checks": ["Plane-wave PAW DFT, with waves that fade out about a cutoff of 510 eV and end at 561, the one k-point (¼, ¼, ¼) and 0.01 eV of Gaussian smearing. A learned potential proposed each route, and r²SCAN and HSE06 each relaxed its ends and its elastic band, unless a member's note says otherwise. The other hybrids are single points on HSE06's path, and the other functionals on r²SCAN's. Each member has its own lowest route, so the partner atoms can differ, as well as what the series changes. A route has a start and an end. Each is this route's own local minimum, with the reactants or the products side by side, and their lowest form can lie well under it. Against 10 measured activation energies of H₂'s reaction with dangling bonds and of the H's loss, with zero-point terms, HSE06 was 0.35 eV off on average (16% of their size). That missed our marks, but beat predicting no change between like cases. The others' mean misses were: HISS 0.36 eV (17%), r²SCAN 0.39 eV (18%). At the Si and Ge of a channel, its barriers counted from H₂ in the gas were on average 0.33 eV too low (21%), and its energies to free an H atom 0.48 eV too high (18%). Some of the measured barriers count from H₂ dissolved in the oxide, which could move that first error by 0.1 eV (6%) either way. Those are all in Si, SiGe, SiC or SiO₂, and no other material's, passivant's or step's energy was checked."], "members": [{"member": "one of the stack's own Al–O bonds, at Al6–O86, 0.6 Å into the amorphous Al₂O₃ from interface 1, amorphous Al₂O₃ under amorphous SiO₂", "HSE06": 2.16, "HISS": 2.2, "r²SCAN": 2.2, "r²SCAN+rVV10": 2.14, "RPBE": 2.5}, {"member": "one of the stack's own Si–O bonds, at Si149–O64, 0.4 Å into the amorphous Al₂O₃ from interface 1, amorphous Al₂O₃ under amorphous SiO₂", "note": "In HSE06 the path passes a well of at least 0.40 eV, so it is more than one step, and only one of its tops was climbed. In r²SCAN the path passes a well of at least 0.70 eV, so it is more than one step, and only one of its tops was climbed.", "HSE06": 3.1, "HISS": 3.25, "r²SCAN": 3.08, "r²SCAN+rVV10": 2.98, "RPBE": 3.1}], "agreement": {"margin": 0.05, "all methods": {"on_each_member's_sign": {"agree": 2, "disagree": 0}, "on_each_pair's_order": {"agree": 1, "disagree": 0}}, "HISS against HSE06": {"on_each_member's_sign": {"agree": 2, "disagree": 0}, "on_each_pair's_order": {"agree": 1, "disagree": 0}, "mean_difference": 0.095, "mean_absolute_difference_as_percent_of_the_mean_size": 3.6, "mean_absolute_difference_in_changes_between_members_as_percent_of_their_mean_size": 11.7}, "r²SCAN against HSE06": {"on_each_member's_sign": {"agree": 2, "disagree": 0}, "on_each_pair's_order": {"agree": 1, "disagree": 0}, "mean_difference": 0.01, "mean_absolute_difference_as_percent_of_the_mean_size": 1.1, "mean_absolute_difference_in_changes_between_members_as_percent_of_their_mean_size": 6.4}, "r²SCAN+rVV10 against HSE06": {"on_each_member's_sign": {"agree": 2, "disagree": 0}, "on_each_pair's_order": {"agree": 1, "disagree": 0}, "mean_difference": -0.07, "mean_absolute_difference_as_percent_of_the_mean_size": 2.7, "mean_absolute_difference_in_changes_between_members_as_percent_of_their_mean_size": 10.6}, "RPBE against HSE06": {"on_each_member's_sign": {"agree": 2, "disagree": 0}, "on_each_pair's_order": {"agree": 1, "disagree": 0}, "mean_difference": 0.17, "mean_absolute_difference_as_percent_of_the_mean_size": 6.5, "mean_absolute_difference_in_changes_between_members_as_percent_of_their_mean_size": 36.2}}}]}